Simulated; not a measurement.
{"series": "Adsorption of SiH(NMe2)3 on rutile TiO₂(110)", "what_changes": "how the surface is ended", "about": "These values are gathered from the members' own records, and the series may have further members that aren't given here. A pair of members is compared in the methods that have both. The methods disagree on it if two put it in opposite orders, each by more than any stated margin, and it's otherwise too close to tell if one is within that margin. Signs are counted likewise. A percentage is null where the mean size is within the margin. Agreement between methods doesn't show that they're right.", "quantities": [{"quantity": "adsorption energy, in eV", "methods_and_checks": ["Plane-wave PAW DFT, with one adsorbate in a periodic slab's cell. A learned potential proposed the poses, r²SCAN+rVV10 relaxed the best, and the other functionals took its lowest structure, which they relaxed again on metals and left as it was elsewhere, so another form may be lower in them. Each value is for the lowest structure found in which the adsorbate stays whole, counted from the clean slab and the free adsorbate, and is negative for binding. A member that reacted in every start, or in effect in its lowest structure, is missing. Reactions weren't searched for and no barrier was calculated, so a member with no remark on a lower product may be only metastable too. Members can also differ in their cell, as each one's coverage shows, and unlike surfaces in their slab's thickness and in how fully they're ended."], "members": [{"member": "bare rutile TiO₂(110)", "note": "0.9 per nm²; N bonded to the surface's Ti at 2.47 Å; the search also met a lower product of a reaction, at -2.63 eV in r²SCAN+rVV10; that product may have a partly filled band, so its energy may depend more than usual on the coverage; its class is unchecked against measurements; its own record has a doubt", "r²SCAN+rVV10": -1.54, "rev-vdW-DF2": -1.2, "RPBE-D3": -1.4, "HSE06-D3": -1.7, "ωB97M-V": -1.73}, {"member": "chlorinated rutile TiO₂(110), with 2.6 terminal Cl and 2.6 bridging Cl per nm²", "note": "0.9 per nm²; H partly bonded to the surface's Ti at 2.36 Å; the search also met a lower product of a reaction, at -1.35 eV in r²SCAN+rVV10; that product may have a partly filled band, so its energy may depend more than usual on the coverage; its class is unchecked against measurements; its own record has a doubt", "r²SCAN+rVV10": -1.05, "rev-vdW-DF2": -0.87, "RPBE-D3": -0.96, "HSE06-D3": -1.23}, {"member": "fluorinated rutile TiO₂(110), with 5.2 terminal F and 5.2 bridging F per nm²", "note": "0.9 per nm²; no bond to the surface; counted from a metastable form of the clean slab; the search also met a lower product of a reaction, at -3.38 eV in r²SCAN+rVV10; that product may have a partly filled band, so its energy may depend more than usual on the coverage; its class is unchecked against measurements; its own record has a doubt", "r²SCAN+rVV10": -1.22, "rev-vdW-DF2": -1.12, "RPBE-D3": -1.2, "HSE06-D3": -0.84}], "agreement": {"margin": 0.05, "all methods": {"on_each_member's_sign": {"agree": 3, "disagree": 0}, "on_each_pair's_order": {"agree": 2, "disagree": 1}}, "rev-vdW-DF2 against r²SCAN+rVV10": {"on_each_member's_sign": {"agree": 3, "disagree": 0}, "on_each_pair's_order": {"agree": 3, "disagree": 0}, "mean_difference": 0.207, "mean_absolute_difference_as_percent_of_the_mean_size": 16.3, "mean_absolute_difference_in_changes_between_members_as_percent_of_their_mean_size": 49.0}, "RPBE-D3 against r²SCAN+rVV10": {"on_each_member's_sign": {"agree": 3, "disagree": 0}, "on_each_pair's_order": {"agree": 3, "disagree": 0}, "mean_difference": 0.0833, "mean_absolute_difference_as_percent_of_the_mean_size": 6.6, "mean_absolute_difference_in_changes_between_members_as_percent_of_their_mean_size": 24.5}, "HSE06-D3 against r²SCAN+rVV10": {"on_each_member's_sign": {"agree": 3, "disagree": 0}, "on_each_pair's_order": {"agree": 2, "disagree": 1}, "mean_difference": 0.0133, "mean_absolute_difference_as_percent_of_the_mean_size": 18.9, "mean_absolute_difference_in_changes_between_members_as_percent_of_their_mean_size": 114.3}}}]}